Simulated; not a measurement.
{"material": "amorphous SiO₂/largely crystalline HfO₂ with an oxide layer of 50% Ba and 50% Nd", "family": "dipole layers between amorphous silica and largely crystalline hafnia", "design": {"dopant": "Ba", "codopant": "Nd", "share": 50}, "added_cations_1e14_per_cm2": {"Ba": 3.63, "Nd": 3.63}, "method": "Learned potentials made this structure. NEP89 quenched the two films, and PET-MAD relaxed them, and then, with every mass set to 25 u, melted the middle of the stack at 5000 K, held it at 3200 K for 4.5 ps, cooled it to 1400 K in 9 ps and then to 100 K, and relaxed it. r²SCAN in our DFT code at 500 eV (PAW, Γ point, dipole correction) then relaxed it for up to 12 steps, towards 0.12 eV/Å. Atoms tagged 0 stayed where the potentials put them, and those tagged 2 moved as one body. The undoped stacks' and crystalline oxides' values were calculated beforehand in our DFT code, with the same PAW files. A threshold shift is the vacuum step of a blank, which is the same stack with a layer of HfO₂, less this stack's. The learned potential is poor for open 4f shells, so it melted La in place of Nd, and only the DFT relaxation tells the two apart. There Nd is trivalent, with its 4f electrons held in the core, so their levels are left out of the gap.", "check_against_measurements": "This method missed its check: for six elements, differences between mean shifts were 0.32 V off, where 0.25 was allowed and predicting no change gives 0.44. That supports a large change's direction, and not its size. The other quantities are unchecked. No measured shift was compared for Ba. No measured shift was compared for Nd.", "limits": "There is no silicon channel, gate metal or fixed charge, and the layer was put at the interface by hand. The potentials have no explicit long-range electrostatics. PET-MAD's energies favour large dipoles more than r²SCAN's do, so it probably exaggerates differences between layers. The slab's free faces can set its gap. The melt's height is fixed by an assumed volume for each oxide, which the added thickness mostly repeats.", "note": "This is one small glass. Its step scatters from glass to glass by 0.6 to 1.2 V, depending on the layer, so only the mean of many is a prediction. A state's shares are as our DFT code divides it among the atoms, and another division would give other shares.", "caution": "Some of these results are doubtful; see the notes after them.", "zero_of_the_shifts": "The blank only adds HfO₂ to HfO₂, which should shift nothing, yet its vacuum step lies 0.26 ± 0.05 V from that of the stack with no layer, for an unknown cause. So the zero of these shifts is unsure by about that much, and those from the blank were mostly more negative than the measured ones.", "threshold_shift_of_all_cells_V": {"mean": -1.04, "standard_error": 0.076, "cells": 128, "mean_from_the_stack_with_no_layer": -0.775}, "r2SCAN": {"vacuum_step_hafnia_less_silica_eV": -0.076, "slab_gap_eV": 3.372, "highest_filled_state_shares": {"Si": 0.0, "O": 0.96, "Hf": 0.04, "Ba": 0.0, "Nd": 0.0}, "lowest_empty_state_shares": {"Si": 0.0, "O": 0.41, "Hf": 0.51, "Ba": 0.04, "Nd": 0.03}, "threshold_shift_V": -1.55, "largest_force_left_eV_per_angstrom": 0.082, "dopants": {"Ba": {"effective_coordination_number": 5.16, "oxygen_bond_angstrom": 2.703, "share_of_its_oxygens_on_Si": 0.47, "share_of_its_oxygens_on_Hf": 0.79}, "Nd": {"effective_coordination_number": 5.2, "oxygen_bond_angstrom": 2.394, "share_of_its_oxygens_on_Si": 0.43, "share_of_its_oxygens_on_Hf": 0.83}}, "Si_O_Si_bridges": 39, "oxygens_on_one_Si": 18, "O_O_bonds": 0}, "structure_from_the_learned_potentials": {"cell_angstrom": [10.5, 10.5, 30.0], "elements": "Si Si O O Si O O Si O Si Si Si O O O O Si Si O O O O Si O O O O O Si O Si O O O O O Si O Si O Si O O O O O O O O O Si O Si Si Si Si O Si O O O O O Si Si O O O O O O Si O O O O O O Hf O O O O O Hf O O Hf O Hf O O Hf O O O Hf Hf O Hf Hf O O Hf O O O O Hf Hf O Hf Hf Hf O O O O Hf O O O O O O O Hf O Hf Hf O O Hf O O O O Hf Hf Hf O Hf O O Ba Nd Nd Nd O O O O Ba Ba Nd O O O Ba O O O", "tags": "100111101110010111010010101001011010100111000111111010001110000100111010112212212112222221111121121222211212222121211112221111112122212121211122111111111111111111", "positions_angstrom": [[6.524, 1.385, 17.18], [10.06, 7.42, 6.488], [2.42, 7.739, 7.626], [3.27, 7.909, 9.911], [10.06, 9.536, 13.249], [0.708, 3.574, 9.606], [6.749, 3.73, 10.763], [6.4, 3.985, 7.034], [7.308, 1.226, 13.536], [2.142, 0.653, 12.33], [7.491, 0.022, 12.492], [7.18, 6.887, 6.181], [9.618, 8.591, 7.539], [1.855, 0.798, 10.76], [2.889, 2.609, 8.55], [0.926, 9.024, 9.954], [0.215, 4.798, 10.53], [7.949, 3.671, 9.676], [6.654, 5.325, 6.091], [0.513, 4.394, 12.092], [2.307, 5.9, 5.83], [6.117, 7.909, 5.451], [5.303, 4.176, 11.363], [0.992, 3.598, 7.024], [4.211, 4.267, 10.173], [8.722, 7.001, 5.622], [0.804, 6.295, 10.222], [6.251, 1.048, 8.598], [8.091, 9.01, 7.904], [5.465, 2.626, 17.297], [3.432, 8.661, 8.476], [9.882, 7.929, 13.47], [3.76, 0.388, 12.638], [0.709, 1.144, 8.472], [7.193, 0.872, 18.567], [4.889, 4.062, 7.604], [10.399, 4.177, 13.597], [2.571, 5.163, 8.305], [4.986, 8.916, 6.076], [2.029, 7.584, 12.144], [1.488, 10.485, 9.402], [9.54, 10.341, 14.557], [0.806, 8.001, 5.584], [0.138, 6.085, 7.248], [6.625, 2.439, 6.453], [6.77, 0.534, 11.129], [8.378, 2.08, 9.616], [6.134, 5.874, 17.401], [1.07, 10.174, 13.036], [9.066, 4.731, 10.281], [6.084, 6.291, 15.778], [2.778, 10.134, 8.469], [1.745, 7.678, 10.6], [1.266, 2.675, 8.359], [3.678, 4.028, 8.67], [6.469, 0.862, 6.973], [5.482, 5.534, 12.167], [3.931, 1.928, 13.249], [5.164, 7.6, 15.543], [7.447, 4.266, 8.233], [7.717, 10.283, 6.917], [4.834, 8.659, 7.682], [3.55, 8.438, 5.389], [7.413, 0.73, 9.684], [1.484, 5.181, 7.079], [7.299, 7.582, 7.667], [2.284, 2.17, 13.04], [8.023, 9.721, 9.362], [9.116, 8.263, 16.058], [5.354, 0.035, 6.048], [4.428, 2.049, 14.76], [2.321, 7.546, 6.011], [1.229, 9.139, 18.686], [5.474, 4.861, 15.236], [3.703, 4.404, 24.56], [6.149, 7.899, 24.607], [7.522, 0.806, 21.006], [6.468, 6.147, 22.795], [7.585, 0.899, 23.075], [9.366, 5.172, 16.684], [3.748, 6.144, 22.599], [7.816, 8.366, 18.226], [5.364, 9.125, 19.751], [9.002, 9.646, 22.598], [7.586, 4.398, 23.081], [8.956, 7.899, 24.556], [3.702, 0.9, 24.55], [2.337, 7.896, 23.077], [6.144, 0.894, 24.6], [9.45, 1.549, 18.423], [8.296, 3.149, 18.966], [9.917, 6.996, 19.416], [7.41, 9.376, 19.917], [2.799, 3.105, 17.151], [8.95, 0.901, 24.552], [7.11, 4.448, 20.87], [0.853, 6.192, 20.582], [10.25, 6.147, 24.184], [0.795, 5.072, 14.66], [2.337, 4.398, 23.081], [5.002, 9.645, 24.179], [6.467, 2.649, 22.793], [1.222, 9.648, 22.797], [9.606, 6.573, 15.181], [2.404, 0.611, 20.947], [6.147, 4.394, 24.611], [2.93, 5.647, 16.579], [8.996, 2.652, 22.599], [4.999, 6.145, 24.187], [2.334, 0.899, 23.08], [3.747, 2.655, 22.601], [1.0, 4.861, 16.909], [7.588, 7.896, 23.081], [3.66, 1.371, 16.573], [1.218, 6.146, 22.79], [4.976, 1.921, 20.185], [9.892, 0.067, 17.103], [1.842, 7.868, 20.915], [0.171, 1.188, 15.567], [8.954, 4.404, 24.557], [3.75, 9.644, 22.595], [1.217, 2.647, 22.79], [7.467, 7.773, 20.974], [3.481, 0.467, 18.392], [0.961, 4.939, 18.864], [9.411, 9.896, 19.582], [0.767, 9.953, 20.374], [5.547, 0.227, 16.54], [10.249, 9.646, 24.186], [4.43, 4.474, 17.217], [0.899, 7.895, 24.607], [0.893, 0.899, 24.608], [4.999, 2.647, 24.186], [2.083, 4.66, 21.049], [0.897, 4.395, 24.607], [2.045, 0.527, 15.781], [3.706, 7.898, 24.549], [4.222, 0.134, 20.191], [10.248, 2.648, 24.184], [9.864, 8.532, 17.895], [4.211, 4.55, 19.111], [6.868, 2.54, 20.331], [6.473, 9.646, 22.787], [8.996, 6.149, 22.599], [5.147, 6.47, 20.514], [7.18, 9.279, 15.427], [8.196, 5.523, 18.775], [2.472, 2.936, 19.705], [9.046, 10.077, 12.062], [4.837, 2.988, 12.407], [10.12, 2.686, 14.166], [8.956, 4.969, 13.646], [3.268, 6.052, 13.56], [2.939, 8.312, 16.938], [7.295, 3.224, 14.466], [6.888, 9.156, 13.125], [7.483, 6.633, 15.02], [0.065, 2.624, 17.045], [7.717, 6.923, 12.013], [7.771, 1.794, 16.241], [0.427, 1.432, 19.706], [0.647, 6.986, 16.67]]}, "structure_after_r2SCAN": {"cell_angstrom": [10.5, 10.5, 30.0], "elements": "Si Si O O Si O O Si O Si Si Si O O O O Si Si O O O O Si O O O O O Si O Si O O O O O Si O Si O Si O O O O O O O O O Si O Si Si Si Si O Si O O O O O Si Si O O O O O O Si O O O O O O Hf O O O O O Hf O O Hf O Hf O O Hf O O O Hf Hf O Hf Hf O O Hf O O O O Hf Hf O Hf Hf Hf O O O O Hf O O O O O O O Hf O Hf Hf O O Hf O O O O Hf Hf Hf O Hf O O Ba Nd Nd Nd O O O O Ba Ba Nd O O O Ba O O O", "tags": "100111101110010111010010101001011010100111000111111010001110000100111010112212212112222221111121121222211212222121211112221111112122212121211122111111111111111111", "positions_angstrom": [[6.178, 2.29, 17.088], [10.06, 7.42, 6.488], [2.42, 7.739, 7.626], [3.251, 7.944, 9.923], [9.895, 10.056, 13.226], [0.742, 3.614, 9.634], [6.699, 3.717, 10.72], [6.4, 3.985, 7.034], [7.134, 1.921, 13.361], [2.073, 0.906, 12.31], [7.323, 0.561, 12.566], [7.18, 6.887, 6.181], [9.618, 8.591, 7.539], [2.032, 0.84, 10.708], [2.889, 2.609, 8.55], [0.902, 9.093, 9.962], [0.175, 4.893, 10.481], [7.933, 3.674, 9.678], [6.654, 5.325, 6.091], [0.365, 4.737, 12.102], [2.307, 5.9, 5.83], [6.117, 7.909, 5.451], [5.304, 4.27, 11.331], [0.992, 3.598, 7.024], [4.213, 4.407, 10.142], [8.722, 7.001, 5.622], [0.803, 6.367, 10.109], [6.251, 1.048, 8.598], [8.091, 9.01, 7.904], [5.036, 3.424, 17.361], [3.432, 8.661, 8.476], [9.667, 8.466, 13.442], [3.593, 0.711, 12.975], [0.709, 1.144, 8.472], [6.899, 1.824, 18.464], [4.889, 4.062, 7.604], [10.091, 4.775, 13.549], [2.571, 5.163, 8.305], [4.986, 8.916, 6.076], [1.937, 7.629, 12.14], [1.519, 10.518, 9.413], [9.511, 10.942, 14.503], [0.806, 8.001, 5.584], [0.138, 6.085, 7.248], [6.625, 2.439, 6.453], [6.595, 0.641, 11.099], [8.37, 2.08, 9.625], [5.98, 6.551, 17.431], [0.954, 10.434, 12.902], [9.052, 4.74, 10.203], [5.873, 6.98, 15.822], [2.778, 10.134, 8.469], [1.701, 7.729, 10.592], [1.266, 2.675, 8.359], [3.678, 4.028, 8.67], [6.469, 0.862, 6.973], [5.61, 5.556, 12.225], [3.665, 2.341, 13.312], [4.996, 8.349, 15.765], [7.447, 4.266, 8.233], [7.717, 10.283, 6.917], [4.834, 8.659, 7.682], [3.55, 8.438, 5.389], [7.381, 0.749, 9.716], [1.484, 5.181, 7.079], [7.299, 7.582, 7.667], [2.08, 2.505, 12.793], [7.973, 9.715, 9.378], [8.814, 8.97, 16.073], [5.354, 0.035, 6.048], [3.902, 2.886, 14.786], [2.321, 7.546, 6.011], [0.874, 10.068, 18.479], [5.193, 5.606, 15.252], [3.404, 5.475, 24.5], [5.849, 8.97, 24.548], [7.193, 1.864, 20.94], [6.169, 7.218, 22.736], [7.286, 1.97, 23.016], [9.078, 5.913, 16.678], [3.448, 7.214, 22.539], [7.426, 9.473, 18.149], [5.092, 10.114, 19.804], [8.703, 10.717, 22.539], [7.286, 5.469, 23.022], [8.657, 8.97, 24.496], [3.403, 1.97, 24.491], [2.038, 8.967, 23.017], [5.844, 1.965, 24.54], [9.136, 2.493, 18.366], [8.02, 4.066, 18.97], [9.587, 7.946, 19.308], [7.108, 10.435, 19.904], [2.45, 3.907, 17.314], [8.651, 1.972, 24.492], [6.812, 5.484, 20.784], [0.51, 7.197, 20.55], [9.951, 7.217, 24.125], [0.495, 5.595, 14.642], [2.038, 5.469, 23.022], [4.702, 10.715, 24.119], [6.168, 3.72, 22.733], [0.923, 10.718, 22.738], [9.358, 7.287, 15.182], [2.095, 1.672, 20.911], [5.848, 5.465, 24.551], [2.634, 6.32, 16.427], [8.696, 3.723, 22.539], [4.7, 7.216, 24.127], [2.034, 1.97, 23.02], [3.447, 3.726, 22.541], [0.687, 5.546, 16.913], [7.289, 8.967, 23.021], [3.283, 2.168, 16.691], [0.918, 7.217, 22.73], [4.617, 2.901, 20.148], [9.355, 0.976, 17.016], [1.475, 8.915, 20.819], [-0.179, 1.943, 15.53], [8.655, 5.475, 24.497], [3.45, 10.715, 22.535], [0.917, 3.718, 22.73], [7.211, 8.826, 20.93], [3.156, 1.239, 18.455], [0.546, 5.804, 18.861], [9.144, 10.888, 19.563], [0.552, 10.948, 20.188], [5.231, 1.092, 16.469], [9.95, 10.717, 24.126], [4.122, 5.274, 17.243], [0.599, 8.965, 24.547], [0.594, 1.97, 24.549], [4.7, 3.718, 24.126], [1.796, 5.737, 20.996], [0.598, 5.466, 24.547], [1.697, 1.337, 15.804], [3.407, 8.968, 24.49], [3.935, 1.088, 20.269], [9.948, 3.718, 24.124], [9.477, 9.475, 17.877], [3.888, 5.527, 19.108], [6.502, 3.577, 20.278], [6.174, 10.716, 22.728], [8.697, 7.22, 22.539], [4.908, 7.474, 20.431], [6.776, 9.914, 15.664], [8.006, 6.329, 18.685], [2.19, 3.913, 19.783], [8.866, 10.613, 12.072], [4.701, 3.161, 12.37], [9.697, 3.313, 14.103], [8.695, 5.629, 13.501], [2.997, 5.982, 13.602], [2.516, 9.069, 16.603], [7.003, 3.981, 14.184], [6.758, 9.778, 13.367], [7.222, 7.308, 14.995], [-0.252, 3.472, 16.948], [7.391, 7.584, 12.117], [7.316, 2.843, 16.108], [0.215, 2.404, 19.522], [0.413, 7.657, 16.485]]}, "notes_on_the_results": {"known_limit": "Where our DFT code holds a lanthanide's 4f shell in the core, it uses pslibrary's PAW files with an added f projector. That projector was set by agreement with VASP, so a repeat in VASP isn't wholly independent. "}, "run_times": ["melt and quench of 2 cells with the learned potential PET-MAD, 64 runs (162 atoms): 2,136 to 4,537 s each on 4 vCPUs (AMD EPYC, Intel Xeon).", "r²SCAN relaxation in our DFT code, 128 runs (162 atoms): 134 to 1,223 s each on 16 vCPUs (AMD EPYC, Intel Xeon).", "HSE06 single point in our DFT code, 4 runs (162 atoms): 414 to 756 s each on 16 vCPUs (AMD EPYC, Intel Xeon)."]}